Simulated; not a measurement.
{"subject": "A step of wet etching: the Ge–O bond of Ge(OH)₃–OH, attacked in water by H₂O₂, keeping its O–O bond, with 3 further water molecules", "context": "The molecule can be a dissolved product of etching. The etchant is met in peroxide baths. Clusters and etchants are crossed systematically, so this needn't be a workable etch, and one step's rate isn't a film's etch rate.", "cluster_smiles": "[OH][Ge:1]([OH])([OH])[OH:2]", "etchant_smiles": "[OH:3]O", "numbered_atoms": "1 is the centre, 2 leaves it, and 3 or an atom like it attacks. Protons on N, O, S and halogens are free to move, so the names are of the starting forms.", "total_charge": 0, "method": {"search": "A learned potential (OrbMol-v2), with a correction for the solvent that we fitted to DFT, searched at random for the complexes, intermediates and saddles, with protons passing directly or by way of the other molecules. It kept only paths on which the named etchant breaks the named bond, though a water may bind the centre too, and which leave the cluster's other bonds whole. So an attack by another of the molecules, on another bond or on a capping group may be faster. Most of that search ran on a quicker network that we taught to copy the potential, which then refined the lowest. All structures are closed shells, so no path by way of radicals, or of the solid's own electrons and holes, was searched.", "structures_and_vibrations": "B3LYP-D4 in PySCF, in a C-PCM continuum of water with SMD's radii (but at least 2 Å for metals), then converged the lowest candidates, followed each saddle downhill to both its ends by relaxations in short steps, and gave the vibrations, by differences of its forces. Its basis is def2-SVP on H to F, and def2-TZVP on heavier atoms without the main groups' f functions, with diffuse functions on N, chalcogens and halogens. Every structure, vibration and energy here is from DFT or beyond. ", "energies": "Final energies are single points by PySCF, in the def2-TZVPD basis with density fitting, in SMD's continuum of water at 25 °C, with SMD18's radii for Br and I and at least 2 Å for each metal. Elements past Kr have def2's scalar-relativistic core potentials, and there is no other relativity, no spin–orbit coupling and no counterpoise correction. The second continuum is C-PCM, with 1.2 times the van der Waals radii (1.32 Å for H, and at least 2.4 Å for metals) and no surface tensions. The values in a vacuum are on the same structures. There most ions with two or more negative charges don't bind their last electrons, which only the basis holds in. CCSD(T) is a composite estimate of its basis limit in a vacuum, with ωB97M-V's solvation energy added: Hartree–Fock in quadruple zeta, MP2's correlation extrapolated from triple and quadruple zeta (both by PySCF), and Psi4's DLPNO-CCSD(T) less its local MP2 in triple zeta, with its normal cut-offs, but for a tight one on pairs and looser ones on triples. The bases are jun-cc-pV(n+d)Z for H, B to F and Al to Cl, cc-pwCVnZ for the d block, and aug-cc-pwCVnZ less its highest diffuse shell for the heavier p block, with core potentials from Cu on. The d block's outer cores and the heavier p block's d shells are correlated, and other cores are frozen. On 14 small reactions of ours, the local approximation was 0.014 eV (0.6% of their mean size) from canonical CCSD(T) on average, and at most 0.04 eV (3%), and bound every complex a little too weakly.", "charges_and_bond_orders": "Charges, Wiberg's bond orders (both in intrinsic atomic orbitals) and frontier levels are ωB97M-V's in SMD. Atoms are numbered by their lines in that point's own structure, and angles are in degrees.", "free_energies": "A free energy adds to each method's energy the zero-point and thermal terms of a rigid rotor and harmonic oscillator, with Grimme's free-rotor entropy for soft modes, at 1 mol/L. Each state is the lowest arrangement that was found for it, with no symmetry number or entropy of conformers, so values are for one bond. Changes of conformer and of hydrogen bonds, the moves of protons away from an intermediate's centre or within the reactants' and products' complexes, and a metal's uptake of water are all taken to be fast.", "barriers_and_rates": "The barrier is the largest rise in free energy along the path, from the separate reactants, their complex, or any intermediate that is reached before that rise's top. B3LYP-D4, with estimated thermal terms, judges which minima off the path are so reached. But where such a minimum seemed deep enough to raise the barrier, and its way in lay within about 30 kJ/mol of that top, ωB97M-V at 25 °C settles it for all methods. Every method's barrier is along the path that is lowest by ωB97M-V, which needn't be its own lowest. Rates are Eyring's, with no tunnelling or recrossing. The continuum is that of pure water at 25 °C at every temperature, which is a rough stand-in for a hot or concentrated bath, and its own entropy is counted in the energy. Bringing molecules together costs a gas's entropy here, so a barrier from the separate reactants probably grows too fast with temperature, by roughly 15 kJ/mol in 100 K, and these rates give no reliable activation energy."}, "known_errors": "These calculations missed their check against measurements, in every method. On 31 measured rates of molecules in water, ωB97M-V's barriers are 13 kJ/mol (17%) off on average, which is over a hundredfold in rate. It orders 49 of 53 clearly different pairs of molecules' rates rightly, but its differences are about as far off as the measured ones are large. Against 19 etch rates of Si, Ge and their compounds, each taken as one site's barrier, it's 27 kJ/mol (30%) off, and orders only 16 of 21 clear pairs rightly, so it doesn't predict selectivities. Its 22 activation energies are 30 kJ/mol (51%) too low on average. No molecule tested an oxidation, fluoride's attack on Si, or any bond of Si or Ge but Si–O, and nothing tested HfO₂, ZrO₂, a low-k film or any III–V compound but AlN. In our own tests, three new searches in place of the one, with an earlier and less thorough way of following them up, moved 102 barriers by 4 kJ/mol (6%) on average, 13 of them by over 10, and by at most 26. Converging and vibrating the structures again in a triple-zeta basis on every atom moved 21 smaller cases' barriers by 1.2 kJ/mol (1.4%) on average, and by at most 4. The forces leave out the grid's response. Adding it, on a finer grid, moved 34 structures' free energies by 0.3 kJ/mol on average (0.4% of a typical barrier), and by at most 3.", "separate_reactants": {"about": "The zero of every level is the cluster alone at 1 mol/L, and the etchant together with its waters at 1 mol/L, each in the continuum.", "cluster": {"centre": "Ge2", "centre's_charge": 1.8, "centre's_neighbours": [{"atoms": "Ge2–O5", "group": "OH, which leaves", "length_ang": 1.774, "bond_order": 0.78, "charge": -0.87, "hydrogen_bonds_accepted": 0}, {"atoms": "Ge2–O1", "group": "OH", "length_ang": 1.774, "bond_order": 0.78, "charge": -0.87, "hydrogen_bonds_accepted": 0, "angle_from_the_leaving_atom": 101}, {"atoms": "Ge2–O3", "group": "OH", "length_ang": 1.774, "bond_order": 0.78, "charge": -0.87, "hydrogen_bonds_accepted": 0, "angle_from_the_leaving_atom": 114}, {"atoms": "Ge2–O4", "group": "OH", "length_ang": 1.774, "bond_order": 0.78, "charge": -0.87, "hydrogen_bonds_accepted": 0, "angle_from_the_leaving_atom": 114}], "highest_filled_eV": -11.52, "lowest_empty_eV": 0.446}, "etchant_with_its_waters": {"molecules": "H₂O₂ + 3 H₂O", "highest_filled_eV": -10.452}}, "mechanism": "associative: the centre takes a new group, and the bond breaks afterwards", "lowest_path_found": [{"point": "the reactants' complex", "molecules": "GeH₄O₄ + H₂O₂ + 3 H₂O", "free_energy_at_25_C_kJ_per_mol": {"ωB97M-V": 21.6, "PBE0-D3(BJ)": 16.0, "r²SCAN-D4": 13.2, "LC-ωPBE-D3(BJ)": 24.2, "ωB97M-V in C-PCM": 19.6}, "energy_without_thermal_terms_by_ωB97M-V_kJ_per_mol": -43.8, "centre": "Ge2", "centre's_charge": 1.79, "centre's_neighbours": [{"atoms": "Ge2–O5", "group": "OH, which leaves", "length_ang": 1.762, "bond_order": 0.81, "charge": -0.89, "hydrogen_bonds_accepted": 0}, {"atoms": "Ge2–O1", "group": "OH", "length_ang": 1.788, "bond_order": 0.73, "charge": -0.84, "hydrogen_bonds_accepted": 1, "angle_from_the_leaving_atom": 114}, {"atoms": "Ge2–O3", "group": "OH", "length_ang": 1.774, "bond_order": 0.77, "charge": -0.85, "hydrogen_bonds_accepted": 1, "angle_from_the_leaving_atom": 113}, {"atoms": "Ge2–O4", "group": "OH", "length_ang": 1.775, "bond_order": 0.78, "charge": -0.87, "hydrogen_bonds_accepted": 0, "angle_from_the_leaving_atom": 104}]}, {"point": "saddle 1", "what": "Between the two ends of its descents, Ge2–O7 forms and H16 moves from O7 to O8.", "unstable_mode_per_cm": "440i", "that_mode_mostly_changes": ["O7–H16", "O8–H16"], "free_energy_at_25_C_kJ_per_mol": {"ωB97M-V": 50.0, "PBE0-D3(BJ)": 46.9, "r²SCAN-D4": 31.0, "LC-ωPBE-D3(BJ)": 53.7, "ωB97M-V in C-PCM": 45.7}, "energy_without_thermal_terms_by_ωB97M-V_kJ_per_mol": -10.7, "note": "By ωB97M-V, with the thermal terms, it lies under a neighbouring minimum, and so is no barrier from that side.", "centre": "Ge2", "centre's_charge": 1.73, "centre's_neighbours": [{"atoms": "Ge2–O5", "group": "OH, which leaves", "length_ang": 1.823, "bond_order": 0.67, "charge": -0.83, "hydrogen_bonds_accepted": 1}, {"atoms": "Ge2–O1", "group": "OH", "length_ang": 1.793, "bond_order": 0.75, "charge": -0.88, "hydrogen_bonds_accepted": 0, "angle_from_the_leaving_atom": 119}, {"atoms": "Ge2–O3", "group": "OH", "length_ang": 1.834, "bond_order": 0.67, "charge": -0.91, "hydrogen_bonds_accepted": 0, "angle_from_the_leaving_atom": 98}, {"atoms": "Ge2–O4", "group": "OH", "length_ang": 1.81, "bond_order": 0.69, "charge": -0.84, "hydrogen_bonds_accepted": 1, "angle_from_the_leaving_atom": 118}, {"atoms": "Ge2–O7", "group": "O(O)", "length_ang": 2.069, "bond_order": 0.37, "charge": -0.44, "hydrogen_bonds_accepted": 1, "angle_from_the_leaving_atom": 82}], "other_changing_bonds": [{"atoms": "O7–H16", "length_ang": 1.236, "bond_order": 0.39}, {"atoms": "O8–H16", "length_ang": 1.184, "bond_order": 0.45}]}, {"point": "intermediate 1", "what": "an adduct", "molecules": "GeH₅O₆⁻ + H₃O⁺ + 2 H₂O", "free_energy_at_25_C_kJ_per_mol": {"ωB97M-V": 55.5, "PBE0-D3(BJ)": 50.3, "r²SCAN-D4": 34.9, "LC-ωPBE-D3(BJ)": 58.9, "ωB97M-V in C-PCM": 51.8}, "energy_without_thermal_terms_by_ωB97M-V_kJ_per_mol": -12.3, "centre": "Ge2", "centre's_charge": 1.72, "centre's_neighbours": [{"atoms": "Ge2–O5", "group": "OH, which leaves", "length_ang": 1.889, "bond_order": 0.55, "charge": -0.82, "hydrogen_bonds_accepted": 1}, {"atoms": "Ge2–O1", "group": "OH", "length_ang": 1.817, "bond_order": 0.69, "charge": -0.85, "hydrogen_bonds_accepted": 1, "angle_from_the_leaving_atom": 88}, {"atoms": "Ge2–O3", "group": "OH", "length_ang": 1.811, "bond_order": 0.72, "charge": -0.89, "hydrogen_bonds_accepted": 0, "angle_from_the_leaving_atom": 89}, {"atoms": "Ge2–O4", "group": "OH", "length_ang": 1.824, "bond_order": 0.67, "charge": -0.85, "hydrogen_bonds_accepted": 1, "angle_from_the_leaving_atom": 92}, {"atoms": "Ge2–O6", "group": "O(O)", "length_ang": 1.945, "bond_order": 0.52, "charge": -0.56, "hydrogen_bonds_accepted": 0, "angle_from_the_leaving_atom": 175}]}, {"point": "saddle 2", "what": "Between the two ends of its descents, H20 moves from O9 to O4.", "unstable_mode_per_cm": "440i", "that_mode_mostly_changes": ["O4–H20", "O9–H20"], "free_energy_at_25_C_kJ_per_mol": {"ωB97M-V": 49.0, "PBE0-D3(BJ)": 43.7, "r²SCAN-D4": 28.2, "LC-ωPBE-D3(BJ)": 51.9, "ωB97M-V in C-PCM": 43.5}, "energy_without_thermal_terms_by_ωB97M-V_kJ_per_mol": -12.9, "note": "By ωB97M-V, with the thermal terms, it lies under a neighbouring minimum, and so is no barrier from that side.", "centre": "Ge2", "centre's_charge": 1.73, "centre's_neighbours": [{"atoms": "Ge2–O5", "group": "OH, which leaves", "length_ang": 1.812, "bond_order": 0.7, "charge": -0.85, "hydrogen_bonds_accepted": 1}, {"atoms": "Ge2–O1", "group": "OH", "length_ang": 1.806, "bond_order": 0.72, "charge": -0.88, "hydrogen_bonds_accepted": 0, "angle_from_the_leaving_atom": 126}, {"atoms": "Ge2–O3", "group": "OH", "length_ang": 1.818, "bond_order": 0.68, "charge": -0.85, "hydrogen_bonds_accepted": 1, "angle_from_the_leaving_atom": 116}, {"atoms": "Ge2–O4", "group": "OH", "length_ang": 1.917, "bond_order": 0.51, "charge": -0.78, "hydrogen_bonds_accepted": 1, "angle_from_the_leaving_atom": 87}, {"atoms": "Ge2–O6", "group": "O(O)", "length_ang": 1.934, "bond_order": 0.54, "charge": -0.56, "hydrogen_bonds_accepted": 0, "angle_from_the_leaving_atom": 93}], "other_changing_bonds": [{"atoms": "O4–H20", "length_ang": 1.254, "bond_order": 0.38}, {"atoms": "O9–H20", "length_ang": 1.167, "bond_order": 0.46}]}, {"point": "intermediate 2", "what": "an adduct", "molecules": "GeH₆O₆ + 3 H₂O", "free_energy_at_25_C_kJ_per_mol": {"ωB97M-V": 38.2, "PBE0-D3(BJ)": 42.0, "r²SCAN-D4": 28.0, "LC-ωPBE-D3(BJ)": 45.7, "ωB97M-V in C-PCM": 33.5}, "energy_without_thermal_terms_by_ωB97M-V_kJ_per_mol": -27.0, "note": "It's the same molecule as intermediate 3, but for its conformer and any protons away from the centre, with a like group named as the one that leaves. So no saddle need be crossed between them.", "centre": "Ge2", "centre's_charge": 1.73, "centre's_neighbours": [{"atoms": "Ge2–O5", "group": "OH, which leaves", "length_ang": 1.795, "bond_order": 0.74, "charge": -0.88, "hydrogen_bonds_accepted": 0}, {"atoms": "Ge2–O1", "group": "OH", "length_ang": 1.797, "bond_order": 0.74, "charge": -0.88, "hydrogen_bonds_accepted": 0, "angle_from_the_leaving_atom": 123}, {"atoms": "Ge2–O3", "group": "OH₂", "length_ang": 2.047, "bond_order": 0.37, "charge": -0.7, "hydrogen_bonds_accepted": 0, "angle_from_the_leaving_atom": 83}, {"atoms": "Ge2–O4", "group": "OH", "length_ang": 1.801, "bond_order": 0.72, "charge": -0.85, "hydrogen_bonds_accepted": 1, "angle_from_the_leaving_atom": 116}, {"atoms": "Ge2–O6", "group": "O(O)", "length_ang": 1.892, "bond_order": 0.58, "charge": -0.56, "hydrogen_bonds_accepted": 0, "angle_from_the_leaving_atom": 97}]}, {"point": "intermediate 3", "what": "an adduct", "molecules": "GeH₆O₆ + 3 H₂O", "free_energy_at_25_C_kJ_per_mol": {"ωB97M-V": 38.5, "PBE0-D3(BJ)": 41.8, "r²SCAN-D4": 28.2, "LC-ωPBE-D3(BJ)": 46.0, "ωB97M-V in C-PCM": 33.7}, "energy_without_thermal_terms_by_ωB97M-V_kJ_per_mol": -27.0, "note": "It's the same molecule as intermediate 2, but for its conformer and any protons away from the centre, with a like group named as the one that leaves. So no saddle need be crossed between them.", "centre": "Ge2", "centre's_charge": 1.73, "centre's_neighbours": [{"atoms": "Ge2–O5", "group": "OH₂, which leaves", "length_ang": 2.043, "bond_order": 0.37, "charge": -0.7, "hydrogen_bonds_accepted": 0}, {"atoms": "Ge2–O1", "group": "OH", "length_ang": 1.796, "bond_order": 0.74, "charge": -0.88, "hydrogen_bonds_accepted": 0, "angle_from_the_leaving_atom": 84}, {"atoms": "Ge2–O3", "group": "OH", "length_ang": 1.801, "bond_order": 0.71, "charge": -0.86, "hydrogen_bonds_accepted": 1, "angle_from_the_leaving_atom": 88}, {"atoms": "Ge2–O4", "group": "OH", "length_ang": 1.795, "bond_order": 0.73, "charge": -0.88, "hydrogen_bonds_accepted": 0, "angle_from_the_leaving_atom": 83}, {"atoms": "Ge2–O7", "group": "O(O)", "length_ang": 1.896, "bond_order": 0.57, "charge": -0.56, "hydrogen_bonds_accepted": 0, "angle_from_the_leaving_atom": 172}]}, {"point": "saddle 3", "what": "Between the two ends of its descents, Ge2–O5 breaks.", "unstable_mode_per_cm": "66i", "that_mode_mostly_changes": ["Ge2–O5"], "free_energy_at_25_C_kJ_per_mol": {"ωB97M-V": 45.1, "PBE0-D3(BJ)": 47.8, "r²SCAN-D4": 38.8, "LC-ωPBE-D3(BJ)": 53.4, "ωB97M-V in C-PCM": 35.8}, "energy_without_thermal_terms_by_ωB97M-V_kJ_per_mol": -15.4, "centre": "Ge2", "centre's_charge": 1.76, "centre's_neighbours": [{"atoms": "Ge2–O5", "group": "OH₂, which leaves", "length_ang": 2.756, "bond_order": 0.09, "charge": -0.78, "hydrogen_bonds_accepted": 0}, {"atoms": "Ge2–O1", "group": "OH", "length_ang": 1.787, "bond_order": 0.74, "charge": -0.83, "hydrogen_bonds_accepted": 1, "angle_from_the_leaving_atom": 78}, {"atoms": "Ge2–O3", "group": "OH", "length_ang": 1.769, "bond_order": 0.79, "charge": -0.85, "hydrogen_bonds_accepted": 1, "angle_from_the_leaving_atom": 81}, {"atoms": "Ge2–O4", "group": "OH", "length_ang": 1.771, "bond_order": 0.79, "charge": -0.86, "hydrogen_bonds_accepted": 0, "angle_from_the_leaving_atom": 73}, {"atoms": "Ge2–O6", "group": "O(O)", "length_ang": 1.824, "bond_order": 0.68, "charge": -0.53, "hydrogen_bonds_accepted": 0, "angle_from_the_leaving_atom": 170}]}, {"point": "the products' complex", "molecules": "GeH₄O₅ + 4 H₂O", "free_energy_at_25_C_kJ_per_mol": {"ωB97M-V": 31.9, "PBE0-D3(BJ)": 28.4, "r²SCAN-D4": 21.7, "LC-ωPBE-D3(BJ)": 39.0, "ωB97M-V in C-PCM": 26.3}, "energy_without_thermal_terms_by_ωB97M-V_kJ_per_mol": -33.3, "centre": "Ge2", "centre's_charge": 1.78, "centre's_neighbours": [{"atoms": "Ge2–O5", "group": "OH₂, which leaves", "length_ang": 3.603, "bond_order": 0, "charge": -0.79, "hydrogen_bonds_accepted": 1}, {"atoms": "Ge2–O1", "group": "OH", "length_ang": 1.76, "bond_order": 0.82, "charge": -0.89, "hydrogen_bonds_accepted": 0}, {"atoms": "Ge2–O3", "group": "OH", "length_ang": 1.769, "bond_order": 0.8, "charge": -0.86, "hydrogen_bonds_accepted": 0}, {"atoms": "Ge2–O4", "group": "OH", "length_ang": 1.761, "bond_order": 0.81, "charge": -0.88, "hydrogen_bonds_accepted": 0}, {"atoms": "Ge2–O7", "group": "O(O)", "length_ang": 1.833, "bond_order": 0.64, "charge": -0.51, "hydrogen_bonds_accepted": 1}]}], "barrier": {"at_25_C_kJ_per_mol": {"ωB97M-V": 55.5, "PBE0-D3(BJ)": 50.3, "r²SCAN-D4": 38.8, "LC-ωPBE-D3(BJ)": 58.9, "ωB97M-V in C-PCM": 51.8}, "range_over_the_methods_kJ_per_mol": 20.1, "that_range_as_percent_of_ωB97M-V's_barrier": 36, "by_ωB97M-V_it_runs": "from the separate reactants to intermediate 1", "its_parts_by_ωB97M-V_kJ_per_mol": {"energy_in_a_vacuum": -82.0, "the_continuum": 69.7, "zero_point_energy": 10.2, "thermal_enthalpy": -5.1, "minus_T_times_entropy": 62.8}, "the_same_rise_by_the_structures'_B3LYP-D4_kJ_per_mol": 46.6}, "rates": [{"celsius": 25, "barrier_by_ωB97M-V_kJ_per_mol": 55.5, "log10_of_the_rate_per_second_with_1_mol_per_L_of_etchant": {"ωB97M-V": 3.1, "PBE0-D3(BJ)": 4.0, "r²SCAN-D4": 6.0, "LC-ωPBE-D3(BJ)": 2.5, "ωB97M-V in C-PCM": 3.7}, "log10_of_the_dilute_rate_constant_from_the_separate_reactants_by_ωB97M-V_L_per_mol_s": 3.1}, {"celsius": 80, "barrier_by_ωB97M-V_kJ_per_mol": 67.4, "log10_of_the_rate_per_second_with_1_mol_per_L_of_etchant": {"ωB97M-V": 2.9, "PBE0-D3(BJ)": 3.7, "r²SCAN-D4": 5.6, "LC-ωPBE-D3(BJ)": 2.4, "ωB97M-V in C-PCM": 3.4}}], "net_reaction": {"about": "That bond's reaction with the neutral reagent, between separate molecules in the continuum with no explicit water, each at 1 mol/L but for water, which is pure. Against eight measured equilibria, ωB97M-V's net reactions are 28 kJ/mol (109%) too favourable for the four in which HF replaces a borate's OH, and 6 (47%) off on average for the rest.", "smiles": "OO + [OH][Ge]([OH])([OH])[OH] >> O + O[O][Ge]([OH])([OH])[OH]", "free_energy_at_25_C_kJ_per_mol": {"ωB97M-V": 21.4, "PBE0-D3(BJ)": 22.2, "r²SCAN-D4": 18.5, "LC-ωPBE-D3(BJ)": 23.5, "CCSD(T)": 19.6, "ωB97M-V in C-PCM": 20.4}, "energy_without_thermal_terms_by_ωB97M-V_kJ_per_mol": 11.9}, "other_saddles_or_held_points": {"about": "These are the structures' own B3LYP-D4 energies, with no thermal terms, above the reactants' complex. None is on the paths above.", "list": [{"between": ["intermediate 3", "intermediate 1"], "is_a_saddle": true, "energy_kJ_per_mol": 36.2, "changing_bonds_ang": ["O–H 1.25", "O–H 1.17"]}]}, "starts_in_the_search": 32168, "series": ["Ge(OH)₃ bound to a bridge or a halogen, in which what changes is the group that leaves", "Ge(OH)₃–OH with each etchant"], "structures_ang": {"the separate cluster": ["O -1.188 -0.665 1.137", "Ge -0.001 0.001 0.000", "O -0.141 1.752 -0.248", "O -0.185 -0.582 -1.666", "O 1.512 -0.502 0.778", "H -2.104 -0.480 0.869", "H -0.057 2.251 0.581", "H -0.133 -1.550 -1.727", "H 2.297 -0.224 0.277"], "the reactants' complex": ["O -0.426 -1.613 1.747", "Ge 0.297 0.022 1.707", "O -0.935 0.944 0.825", "O 0.609 0.599 3.357", "O 1.881 0.086 0.937", "O -1.945 -0.139 -1.460", "O -0.794 -0.713 -2.109", "O -0.478 -2.923 -0.680", "O 0.243 3.000 -0.432", "O 1.412 0.827 -1.639", "H -0.025 -2.180 2.427", "H -0.561 1.784 0.433", "H -0.169 0.506 3.933", "H -0.484 -2.527 0.224", "H -1.569 0.241 -0.621", "H -0.680 -1.589 -1.630", "H 2.057 0.747 -2.358", "H -1.252 -3.507 -0.708", "H -0.346 3.491 -1.025", "H 0.725 2.363 -1.010", "H 0.638 0.264 -1.892", "H 1.802 0.317 -0.026"], "saddle 1": ["O -2.018 -1.002 -2.181", "Ge -1.428 -0.360 -0.614", "O -3.143 -0.205 0.016", "O -0.947 1.381 -0.480", "O -0.803 -1.520 0.645", "O 0.877 -1.930 -1.451", "O 0.504 -0.541 -1.334", "O 2.274 0.333 0.063", "O 1.293 2.779 0.205", "O 1.379 -0.934 2.199", "H -1.286 -1.154 -2.798", "H -3.158 0.112 0.932", "H -1.730 1.912 -0.260", "H -1.535 -1.943 1.124", "H 0.538 -2.300 -0.607", "H 1.409 -0.071 -0.637", "H 2.055 -0.085 0.951", "H 2.064 1.309 0.158", "H 0.442 2.366 -0.085", "H 1.555 3.368 -0.519", "H 0.534 -1.152 1.733", "H 1.123 -0.364 2.940"], "intermediate 1": ["O -1.339 -0.487 0.792", "Ge 0.081 -1.416 0.142", "O 0.046 -3.113 -0.488", "O 1.674 -0.528 0.120", "O -0.375 -0.792 -1.581", "O 0.440 -2.196 1.887", "O 0.170 -1.266 2.966", "O -0.398 1.667 -1.897", "O 1.888 2.025 -0.745", "O -2.145 1.961 -0.019", "H -1.276 -0.503 1.765", "H 0.206 -3.752 0.225", "H 2.188 -0.744 0.914", "H 0.110 -1.263 -2.276", "H -0.379 0.598 -1.828", "H 1.004 -0.769 3.051", "H -1.122 1.919 -1.225", "H 0.489 1.943 -1.476", "H 1.875 1.112 -0.354", "H 1.863 2.632 0.011", "H -1.931 1.051 0.322", "H -3.071 1.922 -0.306"], "saddle 2": ["O 2.031 -0.657 2.278", "Ge 1.185 -0.111 0.779", "O 0.335 1.496 0.820", "O -0.385 -1.005 1.422", "O 1.007 -1.072 -0.746", "O 2.866 0.652 0.205", "O 2.888 0.895 -1.224", "O -1.323 -1.653 -2.025", "O -2.439 -0.731 0.173", "O -2.233 1.888 0.023", "H 2.966 -0.397 2.260", "H 0.954 2.209 0.598", "H -0.533 -0.862 2.369", "H 1.641 -0.711 -1.392", "H -1.388 -2.612 -2.151", "H 2.518 1.793 -1.305", "H -2.494 0.266 0.043", "H -0.436 -1.499 -1.610", "H -2.172 -1.111 -0.719", "H -1.469 -0.866 0.807", "H -2.247 2.253 -0.875", "H -1.274 1.833 0.271"], "intermediate 2": ["O 1.412 0.609 2.578", "Ge 0.736 -0.121 1.082", "O -1.024 -0.035 2.124", "O -0.020 0.968 -0.137", "O 0.324 -1.864 0.947", "O 2.465 -0.224 0.321", "O 2.430 -0.935 -0.945", "O -3.042 -1.059 0.852", "O -2.117 -0.131 -1.515", "O 1.748 1.379 -2.262", "H 2.368 0.751 2.487", "H -1.840 -0.418 1.650", "H 0.619 1.212 -0.846", "H 0.983 -2.303 0.386", "H -1.261 0.860 2.417", "H 2.271 -0.198 -1.583", "H -3.892 -0.642 1.065", "H -2.826 -0.769 -0.074", "H -1.762 -0.839 -2.075", "H -1.327 0.265 -1.069", "H 2.403 2.095 -2.256", "H 1.351 1.400 -3.147"], "intermediate 3": ["O -1.031 -0.094 -2.554", "Ge -0.398 -0.571 -0.942", "O 0.276 0.763 0.062", "O -0.803 -2.110 -0.110", "O -2.256 -0.029 -0.289", "O 1.827 -0.463 -2.589", "O 1.235 -1.305 -1.565", "O -2.613 -0.263 2.267", "O -0.040 0.409 2.756", "O 2.935 1.185 -0.693", "H -0.291 -0.115 -3.185", "H 1.231 0.905 -0.133", "H -0.095 -2.762 -0.236", "H -2.497 0.883 -0.517", "H 2.353 0.173 -2.045", "H 0.062 1.267 3.195", "H -2.420 -0.138 0.712", "H -1.695 -0.049 2.583", "H 0.131 0.586 1.796", "H 3.652 0.814 -0.153", "H 3.204 2.098 -0.883", "H -2.769 -1.185 2.523"], "saddle 3": ["O -0.900 0.255 -1.540", "Ge -0.257 1.354 -0.287", "O 0.555 0.473 1.014", "O -1.284 2.713 0.198", "O -2.467 0.275 0.957", "O 1.061 2.349 -1.060", "O 2.024 1.481 -1.713", "O -0.629 -2.482 -1.140", "O 3.272 0.792 0.584", "O -0.763 -1.845 1.485", "H -0.641 0.545 -2.432", "H 0.139 -0.399 1.249", "H -2.034 2.365 0.712", "H -3.111 0.019 0.280", "H -2.080 -0.570 1.271", "H 2.632 1.240 -0.959", "H -0.685 -1.524 -1.364", "H 0.246 -2.763 -1.451", "H 3.764 -0.043 0.550", "H 2.374 0.552 0.909", "H -0.681 -2.268 0.591", "H -0.538 -2.519 2.144"], "the products' complex": ["O -0.562 -2.343 -0.239", "Ge -0.474 -1.503 1.305", "O -0.383 -2.687 2.615", "O -1.825 -0.460 1.738", "O -0.802 -0.456 -2.127", "O 2.110 -0.982 0.688", "O 0.971 -0.376 1.349", "O 0.618 2.149 0.249", "O -1.939 1.359 -0.293", "O 1.786 0.467 -1.594", "H -0.662 -1.692 -0.995", "H 0.216 -3.425 2.413", "H -1.967 0.236 1.043", "H 0.121 -0.120 -2.104", "H 2.085 -0.528 -0.199", "H 0.779 1.364 0.820", "H -1.102 1.850 -0.109", "H 0.923 2.918 0.753", "H -1.308 0.208 -1.609", "H -2.634 2.027 -0.393", "H 2.516 0.699 -2.188", "H 1.533 1.293 -1.125"]}, "run_times": ["search by a learned potential (OrbMol-v2) plus a model of solvation, 4 runs (13 to 22 atoms): 121 to 1,320 s each on 16 vCPUs (AMD EPYC, Intel Xeon).", "convergence of saddles, with the descents to their ends, by B3LYP-D4 in C-PCM water, in PySCF, 14 runs (22 atoms): 357 to 1,899 s each on 8 vCPUs (AMD EPYC, Intel Xeon).", "relaxation of the lowest candidates by B3LYP-D4 in C-PCM water, in PySCF, 7 runs (22 atoms): 237 to 591 s each on 8 vCPUs (AMD EPYC, Intel Xeon).", "vibrations by B3LYP-D4 in C-PCM water, in PySCF, 8 runs (22 atoms): 353 to 790 s each on 16 vCPUs (AMD EPYC, Intel Xeon).", "def2-TZVPD single points in PySCF, in four functionals in SMD water, and in ωB97M-V also in C-PCM and a vacuum, 15 runs (3 to 22 atoms): 18 to 802 s each on 4 vCPUs (AMD EPYC, Intel Xeon).", "search by a learned potential (OrbMol-v2) plus a model of solvation, 4 runs (3 to 10 atoms): 10 to 198 s each on 4 vCPUs (AMD EPYC, Intel Xeon).", "relaxation of the lowest candidates by B3LYP-D4 in C-PCM water, in PySCF, 5 runs (3 to 13 atoms): 17 to 130 s each on 4 vCPUs (AMD EPYC, Intel Xeon).", "vibrations by B3LYP-D4 in C-PCM water, in PySCF, 5 runs (3 to 13 atoms): 7 to 184 s each on 4 vCPUs (AMD EPYC, Intel Xeon)."]}